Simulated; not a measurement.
{"formula": "YAu", "space_group": "Cmcm", "property": "shifts of the vibrations at Γ with pressure", "method": {"name": "harmonic modes at Γ, from force constants by perturbation theory in r²SCAN, in cells with 2% less and more volume, with the shape and atoms relaxed", "program": "The DFT code, with our own scripts for the modes and their slopes", "known_error": "In our only test on a metal, Sb, the slope was nearly twice the measured one, while in 14 insulators without moments, half of 62 measured slopes, all under 10 cm⁻¹ per GPa, were met within 0.4."}, "notes": ["A Grüneisen parameter is −d ln ν/d ln V, and a slope is that times the frequency over the bulk modulus, both at zero pressure and 0 K.", "In our tests, two codes' Grüneisen parameters differed by up to 0.15 for lines above 170 cm⁻¹, and mostly by up to 0.4 for those from 90 to 150, and none under 90 was compared. For a line near 90 cm⁻¹ that pressure softens fast, they were −5.9 and −4.4.", "In our tests on 20 non-magnetic metals in r²SCAN, 1.5 times the k-points along each axis changed the highest line's Grüneisen parameter by 3% or less in 18, and by 10 and 14% in the other two.", "The k-points can move a metal's low modes far: in our tests a denser mesh raised one by half in one metal, and made a large imaginary one real in another.", "The values leave out spin–orbit coupling."], "caution": "Some of these results are doubtful; see the notes after them.", "values": {"highest_mode_slope_cm-1_per_GPa": 3.9, "highest_mode_gruneisen_parameter": 2.2, "least_gruneisen_parameter_of_modes_from_50_cm-1": 1.3, "modes": [{"frequency_cm-1": 70, "symmetry": "B1g", "allowed_in": "Raman", "gruneisen_parameter": 1.3, "slope_cm-1_per_GPa": 1.0, "kinetic_energy_and_motion": "Au 95%"}, {"frequency_cm-1": 82, "symmetry": "B3g", "allowed_in": "Raman", "gruneisen_parameter": 1.3, "slope_cm-1_per_GPa": 1.2, "kinetic_energy_and_motion": "Au 81%, Y 19%"}, {"frequency_cm-1": 87, "symmetry": "Ag", "allowed_in": "Raman", "gruneisen_parameter": 1.6, "slope_cm-1_per_GPa": 1.5, "kinetic_energy_and_motion": "Au 94%"}, {"frequency_cm-1": 111, "symmetry": "B1g", "allowed_in": "Raman", "gruneisen_parameter": 2.2, "slope_cm-1_per_GPa": 2.8, "kinetic_energy_and_motion": "Y 95%"}, {"frequency_cm-1": 122, "symmetry": "B2u", "allowed_in": "infrared", "gruneisen_parameter": 2.4, "slope_cm-1_per_GPa": 3.3, "kinetic_energy_and_motion": "Y 69%, Au 31%"}, {"frequency_cm-1": 126, "symmetry": "B1u", "allowed_in": "infrared", "gruneisen_parameter": 2.5, "slope_cm-1_per_GPa": 3.6, "kinetic_energy_and_motion": "Y 69%, Au 31%"}, {"frequency_cm-1": 127, "symmetry": "B3u", "allowed_in": "infrared", "gruneisen_parameter": 2.1, "slope_cm-1_per_GPa": 3.0, "kinetic_energy_and_motion": "Y 69%, Au 31%"}, {"frequency_cm-1": 149, "symmetry": "B3g", "allowed_in": "Raman", "gruneisen_parameter": 2.4, "slope_cm-1_per_GPa": 4.0, "kinetic_energy_and_motion": "Y 81%, Au 19%"}, {"frequency_cm-1": 155, "symmetry": "Ag", "allowed_in": "Raman", "gruneisen_parameter": 2.2, "slope_cm-1_per_GPa": 3.9, "kinetic_energy_and_motion": "Y 94%"}], "bulk_modulus_GPa": 88, "percent_change_of_axes_for_1_percent_of_volume": {"a": 0.5, "b": 0.23, "c": 0.27}}, "structure": {"cell": {"a": 3.742, "b": 10.964, "c": 4.638}, "sites": [["Y", "4c", 0, 0.1383, 0.25], ["Au", "4c", 0, 0.4125, 0.25]], "relaxed_in": "r²SCAN", "starting_structure": "a calculated one from the Materials Project"}, "ground_state": {"method": "r²SCAN", "program": "dft", "energy_above_hull_meV_per_atom": 0, "magnetic_order": "none"}, "notes_on_the_results": {"notes": ["If it's really a metal, free electrons largely hide the infrared lines.", "A separate calculation of its harmonic spectrum, by frozen waves, found no imaginary mode at its own wavevectors."]}, "run_times": {"this_property": ["r²SCAN relaxation in a fixed cell, 6 runs (4 atoms, 2,160 k-points): from 8 s (1 step) to 14 s (4 steps) on 16 vCPUs (AMD EPYC), summing to 65 s.", "r²SCAN DFPT Γ-point phonons with their ground state, 3 runs (4 atoms, 2,160 k-points): 4.3 to 5.4 min each on 16 vCPUs (AMD EPYC), summing to 15 min.", "Together these used 4.3 vCPU-hours."]}}